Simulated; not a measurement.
{"formula": "BiIn3Te6", "space_group": "P2_1/m", "property": "electric field gradients and quadrupole couplings", "method": {"name": "r²SCAN+rVV10", "program": "dft", "known_error": "In our tests on 74 crystals, 83 quadrupole couplings of various elements lay typically 10% from the measured ones, and within 25% four times in five, though small ones can be far off."}, "notes": ["The gradients are for atoms at rest. Vzz is the tensor's principal value of largest size. A coupling is the size of eQVzz/h, for the isotope's tabulated quadrupole moment Q (Stone, IAEA, INDC(NDS)-0833, 2021, and for Bi arXiv:2503.19488). A site's number counts its element's sites in the structure's order. The gradients are calculated with harder PAW data than usual, which can change the gradients at elements other than Bi by about a tenth.", "Spin–orbit coupling is left out, which can move the gradients at and beside Bi, In and Te. In our tests it moved some heavy elements' by next to nothing, and Bi's in Bi₂Se₃ by over half.", "The remaining notes are on the crystal's structure and ground state.", "Without spin–orbit coupling, the gap in r²SCAN+rVV10 of a compound of Pb, Bi or Po can be far wider than the real one, as it is in PbTe and Bi₂Te₃."], "caution": "Some of these results are doubtful; see the notes after them.", "structure": {"cell": {"a": 12.458, "b": 4.265, "c": 13.889, "beta": 116.92}, "sites": [["Bi", "2e", 0.2268, 0.25, 0.2398], ["In", "2e", 0.2086, 0.25, 0.9373], ["In", "2e", 0.4576, 0.25, 0.6641], ["In", "2e", 0.8454, 0.25, 0.3108], ["Te", "2e", 0.0066, 0.25, 0.7225], ["Te", "2e", 0.2067, 0.25, 0.5665], ["Te", "2e", 0.4352, 0.25, 0.1875], ["Te", "2e", 0.6366, 0.25, 0.5903], ["Te", "2e", 0.6503, 0.25, 0.1016], ["Te", "2e", 0.8723, 0.25, 0.961]], "relaxed_in": "r²SCAN+rVV10", "starting_structure": "a calculated one from the Alexandria database"}, "values": {"sites": {"Bi": {"Vzz_1e21_V_per_m2": -31.4, "asymmetry": 0.1, "Vzz_axis": "along a (towards a neighbouring Te)", "isotope": "209Bi", "quadrupole_coupling_size_MHz": 321, "highest_NQR_line_MHz": 53.4}, "In1": {"Vzz_1e21_V_per_m2": 4.41, "asymmetry": 0.34, "isotope": "115In", "quadrupole_coupling_size_MHz": 82.4, "highest_NQR_line_MHz": 13.6}, "In2": {"Vzz_1e21_V_per_m2": -8.76, "asymmetry": 0.29, "isotope": "115In", "quadrupole_coupling_size_MHz": 164, "highest_NQR_line_MHz": 27.1}, "In3": {"Vzz_1e21_V_per_m2": 1.63, "asymmetry": 0.69, "isotope": "115In", "quadrupole_coupling_size_MHz": 30.4, "highest_NQR_line_MHz": 4.86}, "Te1": {"Vzz_1e21_V_per_m2": -5.52, "asymmetry": 0.5}, "Te2": {"Vzz_1e21_V_per_m2": 27.5, "asymmetry": 0.94}, "Te3": {"Vzz_1e21_V_per_m2": 23.2, "asymmetry": 0.04}, "Te4": {"Vzz_1e21_V_per_m2": 9.31, "asymmetry": 0.6}, "Te5": {"Vzz_1e21_V_per_m2": 6.33, "asymmetry": 0.67}, "Te6": {"Vzz_1e21_V_per_m2": -23.2, "asymmetry": 0.61}}}, "ground_state": {"method": "r²SCAN+rVV10", "program": "dft", "energy_above_hull_meV_per_atom": 69, "magnetic_order": "none"}, "notes_on_the_results": {"notes": ["By Löwdin's projections, Bi's p orbital along the axis of Vzz holds 0.95 electrons, and the two across it 0.84 each on average. These counts move charge from anions to cations, so they compare only between sites with like neighbours, and to about 0.03 electron. In our tests an imbalance of under 0.2 electron followed the gradient poorly.", "Where the asymmetry is near 1, Vzz's sign and axis say little."]}, "run_times": {"this_property": ["r²SCAN+rVV10 single point with electric field gradients (20 atoms, 70 k-points, 800 eV cutoff): 66 s on 16 vCPUs (AMD EPYC).", "r²SCAN+rVV10 single point (20 atoms, 70 k-points): 37 s on 16 vCPUs (AMD EPYC).", "Together these used 27 vCPU-minutes."]}}